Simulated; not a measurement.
{"material": "amorphous SiO₂/largely crystalline HfO₂ with an oxide layer of 75% La and 25% Tl", "family": "dipole layers between amorphous silica and largely crystalline hafnia", "design": {"dopant": "Tl", "codopant": "La", "share": 75}, "added_cations_1e14_per_cm2": {"La": 5.44, "Tl": 1.81}, "method": "Learned potentials made this structure. NEP89 quenched the two films, and PET-MAD relaxed them, and then, with every mass set to 25 u, melted the middle of the stack at 5000 K, held it at 3200 K for 4.5 ps, cooled it to 1400 K in 9 ps and then to 100 K, and relaxed it. r²SCAN at 500 eV (PAW, Γ point, dipole correction) then relaxed it for up to 12 steps, towards 0.12 eV/Å. Atoms tagged 0 stayed where the potentials put them, and those tagged 2 moved as one body. The undoped stacks' and crystalline oxides' values were calculated beforehand in the DFT code, with the same PAW files. A threshold shift is the vacuum step of a blank, which is the same stack with a layer of HfO₂, less this stack's.", "check_against_measurements": "This method missed its check: for six elements, differences between mean shifts were 0.32 V off, where 0.25 was allowed and predicting no change gives 0.44. That supports a large change's direction, and not its size. The other quantities are unchecked. No measured shift was compared for Tl.", "limits": "There is no silicon channel, gate metal or fixed charge, and the layer was put at the interface by hand. The potentials have no explicit long-range electrostatics. PET-MAD's energies favour large dipoles more than r²SCAN's do, so it probably exaggerates differences between layers. The slab's free faces can set its gap. The melt's height is fixed by an assumed volume for each oxide, which the added thickness mostly repeats.", "note": "This is one small glass. Its step scatters from glass to glass by 0.6 to 1.2 V, depending on the layer, so only the mean of many is a prediction. A state's shares are as the DFT code divides it among the atoms, and another division would give other shares.", "zero_of_the_shifts": "The blank only adds HfO₂ to HfO₂, which should shift nothing, yet its vacuum step lies 0.26 ± 0.05 V from that of the stack with no layer, for an unknown cause. So the zero of these shifts is unsure by about that much, and those from the blank were mostly more negative than the measured ones.", "threshold_shift_of_all_cells_V": {"mean": -0.825, "standard_error": 0.069, "cells": 127, "mean_from_the_stack_with_no_layer": -0.556}, "r2SCAN": {"vacuum_step_hafnia_less_silica_eV": -0.52, "slab_gap_eV": 3.751, "highest_filled_state_shares": {"Si": 0.02, "O": 0.65, "Hf": 0.01, "Tl": 0.3, "La": 0.02}, "lowest_empty_state_shares": {"Si": 0.0, "O": 0.44, "Hf": 0.3, "Tl": 0.07, "La": 0.19}, "threshold_shift_V": -1.312, "largest_force_left_eV_per_angstrom": 1.247, "dopants": {"La": {"effective_coordination_number": 4.79, "oxygen_bond_angstrom": 2.41, "share_of_its_oxygens_on_Si": 0.55, "share_of_its_oxygens_on_Hf": 0.45}, "Tl": {"effective_coordination_number": 5.94, "oxygen_bond_angstrom": 2.743, "share_of_its_oxygens_on_Si": 0.75, "share_of_its_oxygens_on_Hf": 0.25}}, "Si_O_Si_bridges": 43, "oxygens_on_one_Si": 10, "O_O_bonds": 0}, "structure_from_the_learned_potentials": {"cell_angstrom": [10.5, 10.5, 30.0], "elements": "Si O O O O Si O Si O O O O O O O O Si O O O O Si Si O Si Si Si Si O O O O O O O O O Si O O O Si Si O O O Si O Si Si Si Si O O Si O O O O O O O Si Si O O Si Si O Si O O Hf O O O Hf O O Hf O Hf Hf Hf O O O Hf Hf Hf O O O O O O O O O O O Hf O Hf Hf O O O Hf Hf O Hf O Hf O O O O O Hf Hf O O O O O Hf O O O O Hf Hf O Hf O O O O O O O Hf Hf Tl La O Tl La La La O O La O O La O O O O O", "tags": "111110011001101000000000011101110111111111001001100110110110101100000001212111111121211212121212122122221121111111212222212221112212211122221222111111111111111111", "positions_angstrom": [[1.692, 9.548, 11.675], [6.121, 3.662, 11.763], [9.091, 0.487, 14.677], [2.27, 7.983, 11.57], [4.133, 0.288, 10.565], [8.188, 0.898, 7.096], [1.486, 5.811, 5.447], [3.615, 1.193, 11.795], [9.453, 6.009, 14.114], [5.612, 6.841, 7.443], [10.018, 4.666, 8.706], [8.429, 3.485, 10.57], [6.876, 6.752, 14.521], [2.063, 1.444, 8.067], [8.903, 9.1, 10.526], [3.98, 1.221, 6.118], [5.26, 0.381, 6.689], [0.76, 6.857, 7.762], [5.217, 0.581, 8.289], [10.128, 4.132, 6.2], [8.543, 2.496, 7.422], [6.962, 6.324, 8.242], [1.515, 7.2, 6.356], [6.756, 0.891, 6.284], [4.861, 9.972, 9.398], [1.445, 6.558, 11.338], [9.758, 2.561, 10.863], [8.972, 1.744, 13.674], [9.312, 0.175, 6.121], [2.898, 2.593, 11.322], [7.695, 5.658, 12.129], [1.942, 5.301, 12.308], [3.102, 7.544, 6.57], [0.242, 9.381, 12.374], [4.806, 1.569, 12.813], [2.612, 0.093, 12.569], [6.263, 9.399, 10.023], [1.837, 3.579, 12.13], [1.552, 10.27, 10.228], [10.321, 1.655, 9.604], [6.722, 5.428, 9.669], [5.941, 2.738, 13.128], [1.259, 4.335, 6.16], [4.125, 8.691, 8.704], [1.73, 5.878, 9.909], [7.865, 5.227, 7.376], [2.407, 1.551, 6.436], [8.437, 8.07, 12.877], [8.101, 6.561, 13.466], [0.943, 5.465, 8.583], [9.067, 4.085, 7.455], [7.749, 9.162, 9.403], [7.289, 1.895, 13.512], [0.387, 9.993, 7.986], [9.58, 8.388, 11.805], [9.498, 3.083, 14.381], [1.448, 0.438, 5.74], [9.477, 1.574, 12.117], [8.548, 4.45, 19.013], [7.754, 7.709, 8.675], [0.459, 3.56, 11.275], [8.077, 10.421, 8.441], [7.271, 4.582, 10.994], [2.752, 6.834, 15.748], [0.643, 8.482, 5.803], [5.111, 9.277, 6.364], [0.287, 9.986, 6.363], [4.492, 8.036, 7.248], [2.027, 2.975, 5.703], [0.948, 0.635, 8.987], [1.867, 4.512, 7.663], [1.1, 4.47, 18.75], [8.466, 9.685, 23.015], [8.766, 2.634, 20.865], [4.586, 9.678, 24.501], [3.486, 2.636, 20.818], [10.215, 0.981, 20.403], [3.596, 0.814, 18.829], [7.755, 9.46, 17.038], [2.289, 6.202, 19.104], [8.882, 7.834, 18.785], [4.884, 8.006, 20.43], [0.632, 0.924, 24.112], [2.223, 9.712, 19.081], [7.351, 0.936, 22.732], [8.73, 6.248, 20.878], [10.383, 6.997, 11.415], [5.883, 0.931, 24.125], [7.484, 6.296, 19.113], [3.224, 6.169, 23.021], [5.99, 6.057, 20.424], [1.777, 9.671, 24.539], [6.287, 8.052, 18.848], [4.586, 6.173, 24.503], [3.536, 8.063, 18.985], [1.778, 6.169, 24.54], [8.869, 0.935, 18.836], [7.031, 6.185, 24.553], [1.781, 2.67, 24.538], [3.468, 6.17, 20.842], [4.636, 4.429, 22.537], [0.634, 7.922, 24.116], [4.632, 0.926, 22.54], [0.633, 4.422, 24.115], [2.276, 2.671, 18.984], [5.159, 10.404, 15.908], [4.589, 2.681, 24.494], [3.708, 8.06, 15.328], [7.576, 2.53, 19.1], [10.164, 7.888, 20.411], [3.136, 6.246, 17.226], [4.878, 0.889, 20.366], [3.12, 5.482, 14.891], [10.152, 4.443, 20.381], [9.879, 0.936, 22.528], [6.015, 2.844, 20.33], [9.883, 7.93, 22.532], [4.636, 7.921, 22.543], [9.836, 9.685, 24.486], [5.882, 4.431, 24.127], [8.469, 6.185, 23.021], [3.512, 9.728, 20.889], [7.354, 7.933, 22.735], [7.032, 2.683, 24.547], [7.028, 9.683, 24.544], [0.987, 7.853, 18.696], [4.775, 4.417, 20.521], [8.765, 9.639, 20.816], [2.105, 0.922, 22.724], [9.837, 6.18, 24.494], [6.412, 5.819, 17.446], [8.467, 2.686, 23.016], [3.222, 9.672, 23.022], [0.784, 9.648, 20.549], [7.532, 9.689, 19.153], [0.77, 6.172, 20.608], [9.88, 4.433, 22.531], [2.109, 7.92, 22.731], [7.354, 4.438, 22.736], [2.105, 4.421, 22.726], [0.777, 2.756, 20.584], [9.839, 2.681, 24.488], [5.885, 7.929, 24.13], [3.222, 2.673, 23.017], [8.35, 4.729, 16.362], [7.15, 0.964, 16.008], [2.846, 2.624, 16.931], [4.695, 6.238, 13.007], [4.565, 4.244, 16.523], [0.649, 4.668, 14.812], [3.088, 0.567, 15.734], [6.037, 9.692, 20.689], [5.471, 3.507, 14.45], [10.301, 8.638, 16.688], [3.718, 4.374, 18.868], [6.911, 2.963, 17.242], [5.835, 8.027, 16.363], [1.738, 9.764, 17.004], [1.082, 1.013, 18.867], [1.817, 3.061, 13.626], [1.136, 7.062, 15.686], [6.345, 0.824, 18.832]]}, "structure_after_r2SCAN": {"cell_angstrom": [10.5, 10.5, 30.0], "elements": "Si O O O O Si O Si O O O O O O O O Si O O O O Si Si O Si Si Si Si O O O O O O O O O Si O O O Si Si O O O Si O Si Si Si Si O O Si O O O O O O O Si Si O O Si Si O Si O O Hf O O O Hf O O Hf O Hf Hf Hf O O O Hf Hf Hf O O O O O O O O O O O Hf O Hf Hf O O O Hf Hf O Hf O Hf O O O O O Hf Hf O O O O O Hf O O O O Hf Hf O Hf O O O O O O O Hf Hf Tl La O Tl La La La O O La O O La O O O O O", "tags": "111110011001101000000000011101110111111111001001100110110110101100000001212111111121211212121212122122221121111111212222212221112212211122221222111111111111111111", "positions_angstrom": [[1.695, 9.54, 11.656], [6.078, 3.735, 11.569], [8.697, 0.254, 14.422], [2.259, 7.978, 11.556], [4.072, 0.281, 10.526], [8.188, 0.898, 7.096], [1.486, 5.811, 5.447], [3.569, 1.204, 11.75], [9.066, 5.676, 14.175], [5.612, 6.841, 7.443], [10.018, 4.666, 8.706], [8.416, 3.507, 10.488], [6.637, 6.843, 14.215], [2.063, 1.444, 8.067], [8.832, 9.063, 10.598], [3.98, 1.221, 6.118], [5.26, 0.381, 6.689], [0.76, 6.857, 7.762], [5.217, 0.581, 8.289], [10.128, 4.132, 6.2], [8.543, 2.496, 7.422], [6.962, 6.324, 8.242], [1.515, 7.2, 6.356], [6.756, 0.891, 6.284], [4.861, 9.972, 9.398], [1.435, 6.543, 11.332], [9.685, 2.523, 10.858], [8.764, 1.625, 13.588], [9.312, 0.175, 6.121], [2.786, 2.584, 11.356], [7.703, 5.772, 11.917], [1.893, 5.259, 12.237], [3.102, 7.544, 6.57], [0.241, 9.418, 12.35], [4.844, 1.615, 12.629], [2.598, 0.099, 12.556], [6.258, 9.41, 10.031], [1.767, 3.576, 12.224], [1.541, 10.257, 10.213], [10.33, 1.669, 9.598], [6.661, 5.421, 9.587], [5.816, 2.894, 12.948], [1.259, 4.335, 6.16], [4.125, 8.691, 8.704], [1.731, 5.896, 9.889], [7.865, 5.227, 7.376], [2.407, 1.551, 6.436], [8.602, 8.008, 13.031], [7.984, 6.508, 13.369], [0.943, 5.465, 8.583], [9.067, 4.085, 7.455], [7.742, 9.159, 9.414], [7.172, 2.158, 13.508], [0.387, 9.993, 7.986], [9.605, 8.372, 11.834], [9.598, 2.733, 14.361], [1.448, 0.438, 5.74], [9.212, 1.474, 12.007], [7.457, 4.509, 18.535], [7.754, 7.709, 8.675], [0.346, 3.468, 11.454], [8.077, 10.421, 8.441], [7.269, 4.617, 10.878], [2.021, 7.159, 15.313], [0.643, 8.482, 5.803], [5.111, 9.277, 6.364], [0.287, 9.986, 6.363], [4.492, 8.036, 7.248], [2.027, 2.975, 5.703], [0.948, 0.635, 8.987], [1.867, 4.512, 7.663], [-0.013, 4.513, 18.244], [7.408, 9.752, 22.552], [7.715, 2.735, 20.437], [3.528, 9.745, 24.038], [2.408, 2.698, 20.34], [9.162, 1.062, 19.938], [2.566, 0.856, 18.298], [6.873, 9.561, 16.614], [1.183, 6.3, 18.647], [7.768, 7.89, 18.404], [3.807, 8.039, 19.94], [-0.426, 0.991, 23.649], [1.119, 9.744, 18.601], [6.293, 1.003, 22.269], [7.666, 6.284, 20.424], [10.379, 6.995, 11.383], [4.825, 0.998, 23.663], [6.451, 6.36, 18.648], [2.165, 6.236, 22.558], [4.918, 6.113, 19.904], [0.719, 9.738, 24.076], [5.213, 8.136, 18.334], [3.528, 6.24, 24.04], [2.444, 8.041, 18.501], [0.72, 6.236, 24.077], [7.797, 1.076, 18.378], [5.973, 6.252, 24.09], [0.723, 2.737, 24.076], [2.407, 6.228, 20.403], [3.578, 4.496, 22.075], [-0.424, 7.989, 23.654], [3.574, 0.993, 22.077], [-0.425, 4.489, 23.652], [1.209, 2.768, 18.564], [4.5, 10.694, 15.402], [3.531, 2.748, 24.032], [2.896, 8.535, 15.414], [6.468, 2.62, 18.769], [9.103, 7.959, 19.941], [1.736, 6.154, 16.659], [3.804, 0.92, 19.893], [2.948, 6.022, 14.502], [9.068, 4.512, 19.913], [8.821, 1.003, 22.065], [4.926, 2.879, 19.999], [8.825, 7.997, 22.07], [3.578, 7.988, 22.08], [8.778, 9.752, 24.023], [4.824, 4.498, 23.665], [7.411, 6.252, 22.558], [2.441, 9.777, 20.381], [6.296, 8.0, 22.272], [5.974, 2.75, 24.085], [5.97, 9.75, 24.082], [-0.086, 7.936, 18.249], [3.702, 4.487, 20.069], [7.714, 9.734, 20.366], [1.047, 0.988, 22.261], [8.779, 6.247, 24.031], [5.482, 5.951, 16.878], [7.409, 2.753, 22.554], [2.164, 9.739, 22.559], [-0.292, 9.722, 20.088], [6.491, 9.732, 18.737], [-0.296, 6.227, 20.133], [8.822, 4.5, 22.069], [1.051, 7.987, 22.268], [6.295, 4.505, 22.274], [1.047, 4.488, 22.263], [-0.29, 2.847, 20.135], [8.781, 2.748, 24.025], [4.826, 7.996, 23.667], [2.163, 2.74, 22.554], [7.307, 4.515, 15.756], [6.401, 1.135, 15.784], [1.75, 2.827, 16.523], [4.585, 6.153, 12.584], [3.768, 4.381, 16.154], [0.347, 4.485, 15.111], [2.302, 0.659, 15.492], [4.967, 9.712, 20.24], [5.207, 3.818, 14.106], [9.431, 8.823, 15.714], [2.668, 4.482, 18.409], [5.587, 3.042, 17.004], [5.169, 8.164, 15.824], [0.723, 9.891, 16.543], [0.054, 1.09, 18.45], [1.86, 3.132, 13.75], [0.517, 7.42, 14.795], [5.314, 0.869, 18.442]]}, "run_times": ["melt and quench of 2 cells with the learned potential PET-MAD, 64 runs (162 atoms): 4,202 to 8,250 s each on 4 vCPUs (AMD EPYC).", "r²SCAN relaxation, 127 runs (162 atoms): 141 to 1,299 s each on 16 vCPUs (AMD EPYC, Intel Xeon).", "HSE06 single point, 4 runs (162 atoms): 503 to 770 s each on 16 vCPUs (AMD EPYC, Intel Xeon)."]}